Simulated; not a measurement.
{"formula": "SnGeS3", "space_group": "P2_1/c", "property": "one free layer's structure and bands, and the energy to peel it off the crystal", "method": {"name": "r²SCAN+rVV10, with HSE06 for the gap that is marked so", "program": "dft", "known_error": "In our tests its exfoliation energies lay within the wide scatter of measurements for three crystals and 35% under the one measurement for a fourth, the gaps of 11 monolayers were on average a fifth narrower than tunnelling spectra give on a substrate (which itself narrows them), and the ionisation energies of three dichalcogenides were within 0.15 eV of the usual values on a substrate, so that with the narrow gaps their affinities came out 0.4 to 0.6 eV too large, while wide-gap BN's ionisation energy was 1.5 eV too small. Those tests were all without HSE06."}, "notes": ["The layer's other figures leave out spin–orbit coupling.", "The layer was relaxed with about 14 Å of vacuum between its images, keeping its symmetry, and wasn't tested for distortions or unstable vibrations. Its cell is converged to about 0.3% by its stress, with any steps made between relaxations in fixed cells.", "The space group and the ground state are the bulk crystal's, as are the sizes of the errors in the later notes, though their warnings about the method hold for the layer too.", "The remaining notes are on the crystal's structure and ground state.", "The gap in r²SCAN+rVV10 is typically 20 to 30% too narrow, by our tests."], "caution": "Some of these results are doubtful; see the notes after them.", "structure": {"free_layer": {"layer_group_in_its_standard_setting": "p2_1/b11", "cell": {"a": 6.795, "b": 10.492, "gamma": 90.0}, "columns": ["element", "x", "y", "height_Å"], "atoms": [["Sn", 0.2444, 0.432, -0.921], ["Sn", 0.7444, 0.068, -0.921], ["Sn", 0.2556, 0.932, 0.921], ["Sn", 0.7556, 0.568, 0.921], ["Ge", 0.3955, 0.7789, -2.249], ["Ge", 0.8955, 0.7211, -2.249], ["Ge", 0.1045, 0.2789, 2.249], ["Ge", 0.6045, 0.2211, 2.249], ["S", 0.1506, 0.7311, -3.644], ["S", 0.6506, 0.7689, -3.644], ["S", 0.3616, 0.9777, -1.527], ["S", 0.8616, 0.5223, -1.527], ["S", 0.3894, 0.6632, -0.415], ["S", 0.8894, 0.8368, -0.415], ["S", 0.1106, 0.1632, 0.415], ["S", 0.6106, 0.3368, 0.415], ["S", 0.1384, 0.4777, 1.527], ["S", 0.6384, 0.0223, 1.527], ["S", 0.3494, 0.2311, 3.644], ["S", 0.8494, 0.2689, 3.644]], "relaxed_in": "r²SCAN+rVV10"}, "bulk_crystal": {"cell": {"a": 7.312, "b": 10.14, "c": 6.849, "beta": 105.2}, "sites": [["Sn", "4e", 0.1234, 0.0802, 0.2743], ["Ge", "4e", 0.3177, 0.7093, 0.4966], ["S", "4e", 0.0529, 0.6769, 0.9196], ["S", "4e", 0.2225, 0.5054, 0.415], ["S", "4e", 0.4907, 0.2159, 0.6873]], "relaxed_in": "r²SCAN+rVV10", "starting_structure": "a measured one from the Crystallography Open Database"}}, "values": {"exfoliation_energy_meV_per_Å2": 19.5, "exfoliation_energy_meV_per_atom": 68, "layer_band_gap_eV": 2.25, "layer_gap_is_direct": true, "layer_valence_top_at": "Γ", "layer_conduction_bottom_at": "Γ", "layer_band_gap_hse06_eV": 2.73, "layer_band_gap_with_spin_orbit_eV": 2.23, "layer_ionisation_energy_eV": 5.89, "layer_electron_affinity_eV": 3.64, "layer_magnetic_order": "none", "layer_thickness_between_outermost_nuclei_Å": 7.29, "layer_strain_when_freed_percent": {"least": -0.8, "greatest": 3.5}, "layer_spacing_in_the_crystal_Å": 7.06, "shortest_contact_between_layers_Å": 3.56}, "ground_state": {"method": "r²SCAN+rVV10", "program": "dft", "energy_above_hull_meV_per_atom": 0, "magnetic_order": "none"}, "notes_on_the_results": {"notes": ["Where the edges lie is less sure than the gap, since other valleys may come close.", "In HSE06, by the DFT code, at the same positions and without spin–orbit coupling, the layer's gap is 2.73 eV, direct or nearly so. The crystal's gap in HSE06 is 2.17 eV.", "In the DFT code's r²SCAN+rVV10, the layer's gap is 2.23 eV with spin–orbit coupling and 2.25 eV without.", "The shortest contact between the crystal's layers is Sn–S, which may be partly a chemical bond, unlike those in the van der Waals crystals of our tests.", "The remaining notes are on the crystal's structure and ground state.", "Learned potentials relaxed some other structures of this formula and put them higher, and DFT didn't calculate them, so one may still be lower."]}, "run_times": {"this_property": ["r²SCAN+rVV10 single point, 13 runs (20 atoms): from 6 s to 10 s (both of those: 48 k-points) on 16 vCPUs, summing to 1.8 min.", "r²SCAN+rVV10 single point (20 atoms, 6 k-points, cell with vacuum): 24 s on 4 vCPUs (Intel Xeon).", "r²SCAN+rVV10 relaxation in a fixed cell, 5 runs (20 atoms, 12 k-points, cell with vacuum): from 15 s (5 steps) to 27 s (8 steps) on 16 vCPUs, summing to 99 s.", "r²SCAN+rVV10 single point with band energies, 4 runs (20 atoms, cell with vacuum): from 15 s (12 k-points, bands at 12 k-points) to 26 s (12 k-points, bands at 29 k-points) on 16 vCPUs (AMD EPYC), summing to 77 s.", "HSE06 single point with band energies, 2 runs (20 atoms): 27 s (4 k-points, bands at 1 k-point, cell with vacuum) and 38 s (24 k-points, bands at 2 k-points) on 32 vCPUs.", "r²SCAN+rVV10+SOC single point with band energies (20 atoms, 6 k-points, bands at 11 k-points, cell with vacuum): 57 s on 16 vCPUs (AMD EPYC).", "Together these used 2.1 vCPU-hours."]}}